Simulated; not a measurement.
{"material": "amorphous Nd₀.₉Sc₀.₁O₁.₅ on GaN", "family": "amorphous insulators on GaN and silicon carbide", "design": {"channel": "GaN", "host": "Nd", "guest": "Sc", "share": 0.1, "nitrogen": 0}, "what": "one periodic stack of amorphous Nd₀.₉Sc₀.₁O₁.₅ and GaN(0001), with two interfaces", "formula": "Ga120Nd36Sc4H18N120O69", "method": "Quenched from the melt with the learned potential PET-MAD, and partly relaxed in r²SCAN (our DFT code) with the channel's inner planes held. The barriers use this stack's line-up, HSE06 edges for the channel, and dielectric-dependent PBE0 edges for the vibrating glass. The channel is two mirrored halves, whose backs are capped with hydrogen and face each other across a gap.", "check_against_measurements": {"summary": "Barriers for holes were compared with 18 photoemission values from three groups, mostly of simple oxides on GaN. A change of insulator within one group's values was 0.63 eV off, against 1.03 eV for predicting no change, but among the metal oxides alone it was hardly better than predicting no change. Barriers for electrons failed the same check (1.6 eV off, no better than no change), and oxynitrides, the interface's own dipole and the other properties are unchecked.", "properties": {"barrier for holes": {"bar": "missed, with an error in a change of 0.63 eV, where 0.5 was allowed and predicting no change gives 1.03", "least_change_taken_as_resolved": "0.65 eV"}}, "failed": {"barrier for electrons": "an error in a change of 1.63 eV, against a bar of 0.50 and 1.60 for predicting no change"}}, "known_limit": "Against 12 measured cases on GaN and SiC, ten of this method's conduction edges were within about 0.8 eV, as often high as low. MgO's was about 3 eV too low, and that of an oxide of Al and Ti 1.5 eV too high. So a change in the barrier for electrons between insulators was no better than predicting none. Where our DFT code holds a lanthanide's 4f shell in the core, it uses pslibrary's PAW files with an added f projector. That projector was set by agreement with VASP, so a repeat in VASP isn't wholly independent.", "caveats": ["The learned potential treated Nd as La. DFT has Nd with its 4f shell in the core, so the edges leave out any 4f levels.", "By our own rule, a cell is partly crystallised if its cations' strongest Bragg peak is over half a perfect crystal's. Glassy ones have 0.15 to 0.4 of it, and some lie between.", "The hybrid's gaps of these glasses can miss those of real films by about 2 eV either way. Silica's is 9.9 eV against a measured 8.9 (Afanas'ev and Stesmans, 2000), and MgO's barriers on GaN are 2.3 eV for holes and 0.1 for electrons, against a measured 1.2 and 2.8 (Supardan and colleagues, 2019)."], "quench_ps": 13.8, "partly_crystallised": false, "strongest_bragg_peak_of_the_cations": 0.451, "barriers_ev": {"electrons": 2.345, "holes": -0.35}, "r2scan_gap_at_one_k_point_ev": 1.432, "largest_force_left_ev_angstrom": 0.494, "structure_from_learned_potential": {"lattice_angstrom": [[9.567, 5.524, 0.0], [-9.567, 5.524, 0.0], [0.0, 0.0, 49.532]], "sites_fractional": [["Ga", 0.0069, 0.498, 0.5683], ["Ga", 0.1674, 0.8311, 0.5666], ["Ga", 0.004, 0.9937, 0.5663], ["Ga", 0.1603, 0.3192, 0.5661], ["Ga", 0.3335, 0.6673, 0.5664], ["Ga", 0.3466, 0.1746, 0.5669], ["Ga", 0.4916, 0.4993, 0.568], ["Ga", 0.6712, 0.8332, 0.5593], ["Ga", 0.5009, 0.001, 0.5579], ["Ga", 0.6727, 0.3349, 0.5666], ["Ga", 0.8323, 0.6605, 0.5688], ["Ga", 0.8306, 0.1611, 0.5677], ["N", 0.169, 0.6667, 0.5533], ["N", 0.3338, 0.0005, 0.553], ["N", 0.1722, 0.1604, 0.5532], ["N", 0.3254, 0.4951, 0.554], ["N", 0.5033, 0.8337, 0.5526], ["N", 0.5087, 0.3421, 0.5535], ["N", 0.6647, 0.6626, 0.5546], ["N", 0.8381, 0.9996, 0.5531], ["N", 0.6691, 0.1664, 0.553], ["N", 0.8401, 0.4995, 0.5541], ["N", 0.9976, 0.8254, 0.5538], ["N", 0.9963, 0.3266, 0.5542], ["Ga", 0.1659, 0.6661, 0.5141], ["Ga", 0.3305, 0.0001, 0.513], ["Ga", 0.1676, 0.1661, 0.514], ["Ga", 0.3321, 0.4987, 0.5143], ["Ga", 0.4988, 0.8314, 0.512], ["Ga", 0.5012, 0.3346, 0.5142], ["Ga", 0.6667, 0.6633, 0.5138], ["Ga", 0.8362, 0.0023, 0.5132], ["Ga", 0.6697, 0.1696, 0.513], ["Ga", 0.8352, 0.5006, 0.5147], ["Ga", 0.9991, 0.8316, 0.5144], ["Ga", 0.0, 0.3336, 0.5145], ["N", 0.0, 0.5, 0.5011], ["N", 0.1667, 0.8333, 0.5011], ["N", 0.0, 0.0, 0.5011], ["N", 0.1667, 0.3333, 0.5011], ["N", 0.3333, 0.6667, 0.5011], ["N", 0.3333, 0.1667, 0.5011], ["N", 0.5, 0.5, 0.5011], ["N", 0.6667, 0.8333, 0.5011], ["N", 0.5, 0.0, 0.5011], ["N", 0.6667, 0.3333, 0.5011], ["N", 0.8333, 0.6667, 0.5011], ["N", 0.8333, 0.1667, 0.5011], ["Ga", 0.0, 0.5, 0.4616], ["Ga", 0.1667, 0.8333, 0.4616], ["Ga", 0.0, 0.0, 0.4616], ["Ga", 0.1667, 0.3333, 0.4616], ["Ga", 0.3333, 0.6667, 0.4616], ["Ga", 0.3333, 0.1667, 0.4616], ["Ga", 0.5, 0.5, 0.4616], ["Ga", 0.6667, 0.8333, 0.4616], ["Ga", 0.5, 0.0, 0.4616], ["Ga", 0.6667, 0.3333, 0.4616], ["Ga", 0.8333, 0.6667, 0.4616], ["Ga", 0.8333, 0.1667, 0.4616], ["N", 0.1667, 0.6667, 0.4487], ["N", 0.3333, 1.0, 0.4487], ["N", 0.1667, 0.1667, 0.4487], ["N", 0.3333, 0.5, 0.4487], ["N", 0.5, 0.8333, 0.4487], ["N", 0.5, 0.3333, 0.4487], ["N", 0.6667, 0.6667, 0.4487], ["N", 0.8333, 1.0, 0.4487], ["N", 0.6667, 0.1667, 0.4487], ["N", 0.8333, 0.5, 0.4487], ["N", 0.0, 0.8333, 0.4487], ["N", 1.0, 0.3333, 0.4487], ["Ga", 0.1667, 0.6667, 0.4091], ["Ga", 0.3333, 1.0, 0.4091], ["Ga", 0.1667, 0.1667, 0.4091], ["Ga", 0.3333, 0.5, 0.4091], ["Ga", 0.5, 0.8333, 0.4091], ["Ga", 0.5, 0.3333, 0.4091], ["Ga", 0.6667, 0.6667, 0.4091], ["Ga", 0.8333, 1.0, 0.4091], ["Ga", 0.6667, 0.1667, 0.4091], ["Ga", 0.8333, 0.5, 0.4091], ["Ga", 0.0, 0.8333, 0.4091], ["Ga", 1.0, 0.3333, 0.4091], ["N", 0.0, 0.5, 0.3962], ["N", 0.1667, 0.8333, 0.3962], ["N", 0.0, 0.0, 0.3962], ["N", 0.1667, 0.3333, 0.3962], ["N", 0.3333, 0.6667, 0.3962], ["N", 0.3333, 0.1667, 0.3962], ["N", 0.5, 0.5, 0.3962], ["N", 0.6667, 0.8333, 0.3962], ["N", 0.5, 0.0, 0.3962], ["N", 0.6667, 0.3333, 0.3962], ["N", 0.8333, 0.6667, 0.3962], ["N", 0.8333, 0.1667, 0.3962], ["Ga", 0.0, 0.5, 0.3567], ["Ga", 0.1667, 0.8333, 0.3567], ["Ga", 0.0, 0.0, 0.3567], ["Ga", 0.1667, 0.3333, 0.3567], ["Ga", 0.3333, 0.6667, 0.3567], ["Ga", 0.3333, 0.1667, 0.3567], ["Ga", 0.5, 0.5, 0.3567], ["Ga", 0.6667, 0.8333, 0.3567], ["Ga", 0.5, 0.0, 0.3567], ["Ga", 0.6667, 0.3333, 0.3567], ["Ga", 0.8333, 0.6667, 0.3567], ["Ga", 0.8333, 0.1667, 0.3567], ["N", 0.1667, 0.6667, 0.3438], ["N", 0.3333, 1.0, 0.3438], ["N", 0.1667, 0.1667, 0.3438], ["N", 0.3333, 0.5, 0.3438], ["N", 0.5, 0.8333, 0.3438], ["N", 0.5, 0.3333, 0.3438], ["N", 0.6667, 0.6667, 0.3438], ["N", 0.8333, 1.0, 0.3438], ["N", 0.6667, 0.1667, 0.3438], ["N", 0.8333, 0.5, 0.3438], ["N", 0.0, 0.8333, 0.3438], ["N", 1.0, 0.3333, 0.3438], ["H", 0.3333, 1.0, 0.3232], ["H", 0.1667, 0.1667, 0.3232], ["H", 0.3333, 0.5, 0.3232], ["H", 0.5, 0.8333, 0.3232], ["H", 0.6667, 0.6667, 0.3232], ["H", 0.6667, 0.1667, 0.3232], ["H", 0.8333, 0.5, 0.3232], ["H", 0.0, 0.8333, 0.3232], ["H", 1.0, 0.3333, 0.3232], ["Ga", 0.9915, 0.5077, 0.9999], ["Ga", 0.1692, 0.8359, 0.0063], ["Ga", 0.9981, 0.9964, 0.998], ["Ga", 0.1707, 0.3378, 0.998], ["Ga", 0.34, 0.6673, 0.0069], ["Ga", 0.3316, 0.1712, 0.9972], ["Ga", 0.525, 0.508, 0.0002], ["Ga", 0.6713, 0.8363, 0.9988], ["Ga", 0.5002, 0.0022, 0.9982], ["Ga", 0.6599, 0.3259, 0.0088], ["Ga", 0.8437, 0.6523, 0.0001], ["Ga", 0.8358, 0.1706, 0.9969], ["N", 0.1698, 0.6668, 0.0124], ["N", 0.3345, 0.0048, 0.0123], ["N", 0.1646, 0.1671, 0.0117], ["N", 0.346, 0.502, 0.0117], ["N", 0.5028, 0.8376, 0.013], ["N", 0.4954, 0.3303, 0.0143], ["N", 0.6848, 0.6762, 0.0132], ["N", 0.8355, 0.0051, 0.012], ["N", 0.6674, 0.1624, 0.0131], ["N", 0.8251, 0.4886, 0.0173], ["N", 0.0002, 0.8295, 0.0131], ["N", 0.0032, 0.3428, 0.0107], ["Ga", 0.1657, 0.6654, 0.0539], ["Ga", 0.3356, 0.0032, 0.0526], ["Ga", 0.166, 0.1661, 0.0514], ["Ga", 0.3344, 0.4974, 0.0527], ["Ga", 0.5029, 0.836, 0.053], ["Ga", 0.4973, 0.3328, 0.0537], ["Ga", 0.6694, 0.6687, 0.0524], ["Ga", 0.8341, 0.0011, 0.0515], ["Ga", 0.6679, 0.1643, 0.0531], ["Ga", 0.8333, 0.5003, 0.0553], ["Ga", 0.9979, 0.8336, 0.053], ["Ga", 0.9998, 0.3335, 0.0512], ["N", 0.0, 0.5, 0.0654], ["N", 0.1667, 0.8333, 0.0654], ["N", 0.0, 0.0, 0.0654], ["N", 0.1667, 0.3333, 0.0654], ["N", 0.3333, 0.6667, 0.0654], ["N", 0.3333, 0.1667, 0.0654], ["N", 0.5, 0.5, 0.0654], ["N", 0.6667, 0.8333, 0.0654], ["N", 0.5, 0.0, 0.0654], ["N", 0.6667, 0.3333, 0.0654], ["N", 0.8333, 0.6667, 0.0654], ["N", 0.8333, 0.1667, 0.0654], ["Ga", 0.0, 0.5, 0.1049], ["Ga", 0.1667, 0.8333, 0.1049], ["Ga", 0.0, 0.0, 0.1049], ["Ga", 0.1667, 0.3333, 0.1049], ["Ga", 0.3333, 0.6667, 0.1049], ["Ga", 0.3333, 0.1667, 0.1049], ["Ga", 0.5, 0.5, 0.1049], ["Ga", 0.6667, 0.8333, 0.1049], ["Ga", 0.5, 0.0, 0.1049], ["Ga", 0.6667, 0.3333, 0.1049], ["Ga", 0.8333, 0.6667, 0.1049], ["Ga", 0.8333, 0.1667, 0.1049], ["N", 0.1667, 0.6667, 0.1178], ["N", 0.3333, 1.0, 0.1178], ["N", 0.1667, 0.1667, 0.1178], ["N", 0.3333, 0.5, 0.1178], ["N", 0.5, 0.8333, 0.1178], ["N", 0.5, 0.3333, 0.1178], ["N", 0.6667, 0.6667, 0.1178], ["N", 0.8333, 1.0, 0.1178], ["N", 0.6667, 0.1667, 0.1178], ["N", 0.8333, 0.5, 0.1178], ["N", 0.0, 0.8333, 0.1178], ["N", 1.0, 0.3333, 0.1178], ["Ga", 0.1667, 0.6667, 0.1573], ["Ga", 0.3333, 1.0, 0.1573], ["Ga", 0.1667, 0.1667, 0.1573], ["Ga", 0.3333, 0.5, 0.1573], ["Ga", 0.5, 0.8333, 0.1573], ["Ga", 0.5, 0.3333, 0.1573], ["Ga", 0.6667, 0.6667, 0.1573], ["Ga", 0.8333, 1.0, 0.1573], ["Ga", 0.6667, 0.1667, 0.1573], ["Ga", 0.8333, 0.5, 0.1573], ["Ga", 0.0, 0.8333, 0.1573], ["Ga", 1.0, 0.3333, 0.1573], ["N", 0.0, 0.5, 0.1702], ["N", 0.1667, 0.8333, 0.1702], ["N", 0.0, 0.0, 0.1702], ["N", 0.1667, 0.3333, 0.1702], ["N", 0.3333, 0.6667, 0.1702], ["N", 0.3333, 0.1667, 0.1702], ["N", 0.5, 0.5, 0.1702], ["N", 0.6667, 0.8333, 0.1702], ["N", 0.5, 0.0, 0.1702], ["N", 0.6667, 0.3333, 0.1702], ["N", 0.8333, 0.6667, 0.1702], ["N", 0.8333, 0.1667, 0.1702], ["Ga", 0.0, 0.5, 0.2097], ["Ga", 0.1667, 0.8333, 0.2097], ["Ga", 0.0, 0.0, 0.2097], ["Ga", 0.1667, 0.3333, 0.2097], ["Ga", 0.3333, 0.6667, 0.2097], ["Ga", 0.3333, 0.1667, 0.2097], ["Ga", 0.5, 0.5, 0.2097], ["Ga", 0.6667, 0.8333, 0.2097], ["Ga", 0.5, 0.0, 0.2097], ["Ga", 0.6667, 0.3333, 0.2097], ["Ga", 0.8333, 0.6667, 0.2097], ["Ga", 0.8333, 0.1667, 0.2097], ["N", 0.1667, 0.6667, 0.2227], ["N", 0.3333, 1.0, 0.2227], ["N", 0.1667, 0.1667, 0.2227], ["N", 0.3333, 0.5, 0.2227], ["N", 0.5, 0.8333, 0.2227], ["N", 0.5, 0.3333, 0.2227], ["N", 0.6667, 0.6667, 0.2227], ["N", 0.8333, 1.0, 0.2227], ["N", 0.6667, 0.1667, 0.2227], ["N", 0.8333, 0.5, 0.2227], ["N", 0.0, 0.8333, 0.2227], ["N", 1.0, 0.3333, 0.2227], ["H", 0.3333, 1.0, 0.2433], ["H", 0.1667, 0.1667, 0.2433], ["H", 0.3333, 0.5, 0.2433], ["H", 0.5, 0.8333, 0.2433], ["H", 0.6667, 0.6667, 0.2433], ["H", 0.6667, 0.1667, 0.2433], ["H", 0.8333, 0.5, 0.2433], ["H", 0.0, 0.8333, 0.2433], ["H", 1.0, 0.3333, 0.2433], ["O", 0.4153, 0.0509, 0.8632], ["O", 0.5897, 0.5404, 0.7948], ["Nd", 0.7481, 0.2348, 0.6395], ["O", 0.4066, 0.2928, 0.9022], ["Nd", 0.4225, 0.0832, 0.8127], ["O", 0.0302, 0.4104, 0.7136], ["O", 0.8329, 0.1843, 0.9601], ["O", 0.8269, 0.4956, 0.7639], ["O", 0.8292, 0.4714, 0.6593], ["O", 0.4487, 0.3157, 0.8376], ["O", 0.3549, 0.2024, 0.9612], ["Nd", 0.7902, 0.0021, 0.7388], ["O", 0.7337, 0.1828, 0.7183], ["O", 0.432, 0.0532, 0.7638], ["Nd", 0.9171, 0.1862, 0.8058], ["Nd", 0.1831, 0.1077, 0.7563], ["O", 0.8034, 0.1187, 0.6041], ["Nd", 0.7807, 0.7413, 0.9377], ["O", 0.0471, 0.0653, 0.657], ["Nd", 0.8469, 0.4547, 0.7064], ["O", 0.0446, 0.5085, 0.605], ["O", 0.9874, 0.6967, 0.8139], ["Nd", 0.4302, 0.82, 0.7607], ["O", 0.3655, 0.598, 0.7343], ["O", 0.7683, 0.4486, 0.8605], ["O", 0.6915, 0.3253, 0.6032], ["Nd", 0.2521, 0.4862, 0.6265], ["O", 0.0148, 0.184, 0.7632], ["O", 0.3021, 0.3921, 0.6728], ["Nd", 0.0145, 0.1646, 0.9353], ["O", 0.1352, 0.2743, 0.603], ["Nd", 0.6338, 0.7615, 0.8081], ["Nd", 0.9564, 0.6787, 0.8689], ["Nd", 0.3306, 0.4074, 0.8117], ["O", 0.8655, 0.6162, 0.912], ["O", 0.9371, 0.5934, 0.9723], ["Sc", 0.4397, 0.3304, 0.6931], ["Nd", 0.0724, 0.2493, 0.6883], ["O", 0.0091, 0.8737, 0.7694], ["Nd", 0.6733, 0.2048, 0.8651], ["O", 0.1392, 0.6326, 0.8611], ["Nd", 0.3999, 0.8271, 0.8695], ["O", 0.9916, 0.0406, 0.7154], ["O", 0.8798, 0.2099, 0.8536], ["Nd", 0.7496, 0.4935, 0.8139], ["O", 0.573, 0.6161, 0.9129], ["O", 0.9944, 0.3651, 0.9115], ["O", 0.7081, 0.0585, 0.7753], ["Nd", 0.2471, 0.1475, 0.8628], ["O", 0.0003, 0.9832, 0.6031], ["O", 0.9842, 0.9669, 0.962], ["O", 0.5115, 0.267, 0.6636], ["Nd", 0.6623, 0.2375, 0.7606], ["Nd", 0.5567, 0.5079, 0.8718], ["Nd", 0.1045, 0.3867, 0.8695], ["O", 0.9647, 0.2647, 0.6507], ["O", 0.2064, 0.0651, 0.8051], ["Nd", 0.8675, 0.991, 0.8679], ["O", 0.8274, 0.9468, 0.9142], ["O", 0.6391, 0.9626, 0.8743], ["O", 0.0877, 0.1759, 0.8912], ["Nd", 0.4079, 0.4258, 0.9384], ["O", 0.1791, 0.8681, 0.6573], ["O", 0.6009, 0.516, 0.9665], ["Nd", 0.3721, 0.8597, 0.6331], ["O", 0.5614, 0.0264, 0.6574], ["Nd", 0.1862, 0.6541, 0.8132], ["O", 0.1708, 0.6834, 0.7645], ["Nd", 0.5079, 0.0794, 0.7002], ["O", 0.9729, 0.6954, 0.718], ["O", 0.5554, 0.5452, 0.7003], ["O", 0.2858, 0.1177, 0.7073], ["Nd", 0.847, 0.4101, 0.9311], ["Nd", 0.2073, 0.0529, 0.6282], ["Sc", 0.9696, 0.1269, 0.6232], ["O", 0.8665, 0.9556, 0.8167], ["O", 0.4976, 0.0196, 0.9624], ["Nd", 0.4338, 0.6588, 0.6923], ["O", 0.0935, 0.4224, 0.8014], ["Nd", 0.63, 0.9694, 0.9301], ["O", 0.4617, 0.4995, 0.6049], ["Sc", 0.9943, 0.6925, 0.7587], ["O", 0.7291, 0.6844, 0.8448], ["O", 0.4041, 0.8891, 0.9123], ["Sc", 0.0165, 0.8986, 0.8121], ["Nd", 0.0748, 0.9144, 0.6942], ["O", 0.1384, 0.2452, 0.8367], ["O", 0.1897, 0.3571, 0.9615], ["O", 0.6492, 0.2065, 0.9136], ["Nd", 0.9933, 0.6478, 0.6305], ["O", 0.6421, 0.8187, 0.9629], ["O", 0.3956, 0.8672, 0.8187], ["Nd", 0.5916, 0.4277, 0.6276], ["O", 0.3654, 0.5311, 0.8553], ["O", 0.5126, 0.8822, 0.7164], ["Nd", 0.1521, 0.4438, 0.7541], ["O", 0.3902, 0.6386, 0.7937], ["O", 0.3646, 0.6998, 0.6024], ["Nd", 0.5448, 0.5371, 0.7484], ["O", 0.8119, 0.6319, 0.6057], ["O", 0.3202, 0.3501, 0.7623], ["O", 0.0437, 0.9174, 0.8555], ["O", 0.6468, 0.7789, 0.7601], ["O", 0.5794, 0.3243, 0.7222], ["O", 0.1843, 0.8468, 0.6034], ["Nd", 0.41, 0.0963, 0.9253], ["O", 0.671, 0.2516, 0.8112], ["O", 0.3931, 0.1933, 0.6028], ["O", 0.2955, 0.6645, 0.6571]]}, "structure_after_r2scan": {"lattice_angstrom": [[9.567, 5.524, 0.0], [-9.567, 5.524, 0.0], [0.0, 0.0, 49.532]], "sites_fractional": [["Ga", 0.0063, 0.499, 0.5693], ["Ga", 0.1682, 0.8323, 0.5684], ["Ga", 0.0063, 0.9959, 0.5673], ["Ga", 0.1608, 0.3218, 0.5669], ["Ga", 0.3339, 0.6686, 0.5679], ["Ga", 0.3443, 0.1747, 0.5676], ["Ga", 0.4918, 0.5001, 0.5691], ["Ga", 0.6715, 0.834, 0.5607], ["Ga", 0.5014, 0.002, 0.5593], ["Ga", 0.6726, 0.335, 0.5666], ["Ga", 0.834, 0.6611, 0.5699], ["Ga", 0.8317, 0.1617, 0.568], ["N", 0.1698, 0.6683, 0.554], ["N", 0.3341, 0.0012, 0.5535], ["N", 0.172, 0.1631, 0.5534], ["N", 0.3267, 0.4974, 0.5544], ["N", 0.5034, 0.8342, 0.553], ["N", 0.5079, 0.3422, 0.5537], ["N", 0.6656, 0.6636, 0.555], ["N", 0.839, 0.9996, 0.5534], ["N", 0.6698, 0.1662, 0.5529], ["N", 0.8403, 0.5001, 0.5542], ["N", 0.9991, 0.827, 0.5544], ["N", 0.9968, 0.3284, 0.5543], ["Ga", 0.1662, 0.6665, 0.515], ["Ga", 0.3305, 0.0001, 0.5138], ["Ga", 0.1676, 0.1666, 0.5145], ["Ga", 0.332, 0.499, 0.515], ["Ga", 0.4989, 0.8315, 0.5128], ["Ga", 0.5011, 0.3349, 0.5147], ["Ga", 0.6669, 0.6634, 0.5145], ["Ga", 0.8363, 0.0021, 0.5138], ["Ga", 0.6694, 0.1691, 0.5134], ["Ga", 0.8356, 0.5009, 0.5151], ["Ga", 0.9994, 0.8317, 0.5151], ["Ga", 0.0001, 0.3339, 0.515], ["N", 0.0, 0.5, 0.5011], ["N", 0.1667, 0.8333, 0.5011], ["N", 0.0, 0.0, 0.5011], ["N", 0.1667, 0.3333, 0.5011], ["N", 0.3333, 0.6667, 0.5011], ["N", 0.3333, 0.1667, 0.5011], ["N", 0.5, 0.5, 0.5011], ["N", 0.6667, 0.8333, 0.5011], ["N", 0.5, 0.0, 0.5011], ["N", 0.6667, 0.3333, 0.5011], ["N", 0.8333, 0.6667, 0.5011], ["N", 0.8333, 0.1667, 0.5011], ["Ga", 0.0, 0.5, 0.4616], ["Ga", 0.1667, 0.8333, 0.4616], ["Ga", 0.0, 0.0, 0.4616], ["Ga", 0.1667, 0.3333, 0.4616], ["Ga", 0.3333, 0.6667, 0.4616], ["Ga", 0.3333, 0.1667, 0.4616], ["Ga", 0.5, 0.5, 0.4616], ["Ga", 0.6667, 0.8333, 0.4616], ["Ga", 0.5, 0.0, 0.4616], ["Ga", 0.6667, 0.3333, 0.4616], ["Ga", 0.8333, 0.6667, 0.4616], ["Ga", 0.8333, 0.1667, 0.4616], ["N", 0.1667, 0.6667, 0.4487], ["N", 0.3333, 1.0, 0.4487], ["N", 0.1667, 0.1667, 0.4487], ["N", 0.3333, 0.5, 0.4487], ["N", 0.5, 0.8333, 0.4487], ["N", 0.5, 0.3333, 0.4487], ["N", 0.6667, 0.6667, 0.4487], ["N", 0.8333, 1.0, 0.4487], ["N", 0.6667, 0.1667, 0.4487], ["N", 0.8333, 0.5, 0.4487], ["N", 0.0, 0.8333, 0.4487], ["N", 1.0, 0.3333, 0.4487], ["Ga", 0.1667, 0.6667, 0.4091], ["Ga", 0.3333, 1.0, 0.4091], ["Ga", 0.1667, 0.1667, 0.4091], ["Ga", 0.3333, 0.5, 0.4091], ["Ga", 0.5, 0.8333, 0.4091], ["Ga", 0.5, 0.3333, 0.4091], ["Ga", 0.6667, 0.6667, 0.4091], ["Ga", 0.8333, 1.0, 0.4091], ["Ga", 0.6667, 0.1667, 0.4091], ["Ga", 0.8333, 0.5, 0.4091], ["Ga", 0.0, 0.8333, 0.4091], ["Ga", 1.0, 0.3333, 0.4091], ["N", 0.0, 0.5, 0.3962], ["N", 0.1667, 0.8333, 0.3962], ["N", 0.0, 0.0, 0.3962], ["N", 0.1667, 0.3333, 0.3962], ["N", 0.3333, 0.6667, 0.3962], ["N", 0.3333, 0.1667, 0.3962], ["N", 0.5, 0.5, 0.3962], ["N", 0.6667, 0.8333, 0.3962], ["N", 0.5, 0.0, 0.3962], ["N", 0.6667, 0.3333, 0.3962], ["N", 0.8333, 0.6667, 0.3962], ["N", 0.8333, 0.1667, 0.3962], ["Ga", 0.0, 0.5, 0.3567], ["Ga", 0.1667, 0.8333, 0.3567], ["Ga", 0.0, 0.0, 0.3567], ["Ga", 0.1667, 0.3333, 0.3567], ["Ga", 0.3333, 0.6667, 0.3567], ["Ga", 0.3333, 0.1667, 0.3567], ["Ga", 0.5, 0.5, 0.3567], ["Ga", 0.6667, 0.8333, 0.3567], ["Ga", 0.5, 0.0, 0.3567], ["Ga", 0.6667, 0.3333, 0.3567], ["Ga", 0.8333, 0.6667, 0.3567], ["Ga", 0.8333, 0.1667, 0.3567], ["N", 0.1667, 0.6667, 0.3438], ["N", 0.3333, 1.0, 0.3438], ["N", 0.1667, 0.1667, 0.3438], ["N", 0.3333, 0.5, 0.3438], ["N", 0.5, 0.8333, 0.3438], ["N", 0.5, 0.3333, 0.3438], ["N", 0.6667, 0.6667, 0.3438], ["N", 0.8333, 1.0, 0.3438], ["N", 0.6667, 0.1667, 0.3438], ["N", 0.8333, 0.5, 0.3438], ["N", 0.0, 0.8333, 0.3438], ["N", 1.0, 0.3333, 0.3438], ["H", 0.3333, 1.0, 0.3232], ["H", 0.1667, 0.1667, 0.3232], ["H", 0.3333, 0.5, 0.3232], ["H", 0.5, 0.8333, 0.3232], ["H", 0.6667, 0.6667, 0.3232], ["H", 0.6667, 0.1667, 0.3232], ["H", 0.8333, 0.5, 0.3232], ["H", 0.0, 0.8333, 0.3232], ["H", 1.0, 0.3333, 0.3232], ["Ga", 0.9905, 0.5011, 0.999], ["Ga", 0.164, 0.8315, 0.0051], ["Ga", 0.9934, 0.992, 0.9964], ["Ga", 0.1687, 0.3317, 0.9967], ["Ga", 0.3393, 0.667, 0.0056], ["Ga", 0.3323, 0.1685, 0.9978], ["Ga", 0.5282, 0.5097, 0.0012], ["Ga", 0.6674, 0.8346, 0.9983], ["Ga", 0.4967, 0.001, 0.9979], ["Ga", 0.6597, 0.3306, 0.0053], ["Ga", 0.8247, 0.6373, 0.9962], ["Ga", 0.8308, 0.1663, 0.996], ["N", 0.1678, 0.6637, 0.0123], ["N", 0.3301, 0.0003, 0.0125], ["N", 0.1626, 0.1623, 0.0113], ["N", 0.3437, 0.4999, 0.0107], ["N", 0.5004, 0.8372, 0.0131], ["N", 0.4948, 0.3308, 0.0146], ["N", 0.6795, 0.6788, 0.0142], ["N", 0.8331, 0.0033, 0.0117], ["N", 0.6648, 0.1648, 0.0122], ["N", 0.8259, 0.4891, 0.0163], ["N", 0.9912, 0.8204, 0.0109], ["N", 0.0023, 0.3373, 0.0102], ["Ga", 0.1655, 0.6653, 0.0532], ["Ga", 0.3346, 0.0021, 0.0523], ["Ga", 0.1655, 0.1653, 0.0508], ["Ga", 0.3344, 0.4972, 0.052], ["Ga", 0.5027, 0.8359, 0.0525], ["Ga", 0.4985, 0.3326, 0.0534], ["Ga", 0.6694, 0.6695, 0.0524], ["Ga", 0.8337, 0.0009, 0.0509], ["Ga", 0.6677, 0.1659, 0.052], ["Ga", 0.8327, 0.5003, 0.054], ["Ga", 0.9957, 0.8318, 0.0514], ["Ga", 0.9997, 0.333, 0.0506], ["N", 0.0, 0.5, 0.0654], ["N", 0.1667, 0.8333, 0.0654], ["N", 0.0, 0.0, 0.0654], ["N", 0.1667, 0.3333, 0.0654], ["N", 0.3333, 0.6667, 0.0654], ["N", 0.3333, 0.1667, 0.0654], ["N", 0.5, 0.5, 0.0654], ["N", 0.6667, 0.8333, 0.0654], ["N", 0.5, 0.0, 0.0654], ["N", 0.6667, 0.3333, 0.0654], ["N", 0.8333, 0.6667, 0.0654], ["N", 0.8333, 0.1667, 0.0654], ["Ga", 0.0, 0.5, 0.1049], ["Ga", 0.1667, 0.8333, 0.1049], ["Ga", 0.0, 0.0, 0.1049], ["Ga", 0.1667, 0.3333, 0.1049], ["Ga", 0.3333, 0.6667, 0.1049], ["Ga", 0.3333, 0.1667, 0.1049], ["Ga", 0.5, 0.5, 0.1049], ["Ga", 0.6667, 0.8333, 0.1049], ["Ga", 0.5, 0.0, 0.1049], ["Ga", 0.6667, 0.3333, 0.1049], ["Ga", 0.8333, 0.6667, 0.1049], ["Ga", 0.8333, 0.1667, 0.1049], ["N", 0.1667, 0.6667, 0.1178], ["N", 0.3333, 1.0, 0.1178], ["N", 0.1667, 0.1667, 0.1178], ["N", 0.3333, 0.5, 0.1178], ["N", 0.5, 0.8333, 0.1178], ["N", 0.5, 0.3333, 0.1178], ["N", 0.6667, 0.6667, 0.1178], ["N", 0.8333, 1.0, 0.1178], ["N", 0.6667, 0.1667, 0.1178], ["N", 0.8333, 0.5, 0.1178], ["N", 0.0, 0.8333, 0.1178], ["N", 1.0, 0.3333, 0.1178], ["Ga", 0.1667, 0.6667, 0.1573], ["Ga", 0.3333, 1.0, 0.1573], ["Ga", 0.1667, 0.1667, 0.1573], ["Ga", 0.3333, 0.5, 0.1573], ["Ga", 0.5, 0.8333, 0.1573], ["Ga", 0.5, 0.3333, 0.1573], ["Ga", 0.6667, 0.6667, 0.1573], ["Ga", 0.8333, 1.0, 0.1573], ["Ga", 0.6667, 0.1667, 0.1573], ["Ga", 0.8333, 0.5, 0.1573], ["Ga", 0.0, 0.8333, 0.1573], ["Ga", 1.0, 0.3333, 0.1573], ["N", 0.0, 0.5, 0.1702], ["N", 0.1667, 0.8333, 0.1702], ["N", 0.0, 0.0, 0.1702], ["N", 0.1667, 0.3333, 0.1702], ["N", 0.3333, 0.6667, 0.1702], ["N", 0.3333, 0.1667, 0.1702], ["N", 0.5, 0.5, 0.1702], ["N", 0.6667, 0.8333, 0.1702], ["N", 0.5, 0.0, 0.1702], ["N", 0.6667, 0.3333, 0.1702], ["N", 0.8333, 0.6667, 0.1702], ["N", 0.8333, 0.1667, 0.1702], ["Ga", 0.0, 0.5, 0.2097], ["Ga", 0.1667, 0.8333, 0.2097], ["Ga", 0.0, 0.0, 0.2097], ["Ga", 0.1667, 0.3333, 0.2097], ["Ga", 0.3333, 0.6667, 0.2097], ["Ga", 0.3333, 0.1667, 0.2097], ["Ga", 0.5, 0.5, 0.2097], ["Ga", 0.6667, 0.8333, 0.2097], ["Ga", 0.5, 0.0, 0.2097], ["Ga", 0.6667, 0.3333, 0.2097], ["Ga", 0.8333, 0.6667, 0.2097], ["Ga", 0.8333, 0.1667, 0.2097], ["N", 0.1667, 0.6667, 0.2227], ["N", 0.3333, 1.0, 0.2227], ["N", 0.1667, 0.1667, 0.2227], ["N", 0.3333, 0.5, 0.2227], ["N", 0.5, 0.8333, 0.2227], ["N", 0.5, 0.3333, 0.2227], ["N", 0.6667, 0.6667, 0.2227], ["N", 0.8333, 1.0, 0.2227], ["N", 0.6667, 0.1667, 0.2227], ["N", 0.8333, 0.5, 0.2227], ["N", 0.0, 0.8333, 0.2227], ["N", 1.0, 0.3333, 0.2227], ["H", 0.3333, 1.0, 0.2433], ["H", 0.1667, 0.1667, 0.2433], ["H", 0.3333, 0.5, 0.2433], ["H", 0.5, 0.8333, 0.2433], ["H", 0.6667, 0.6667, 0.2433], ["H", 0.6667, 0.1667, 0.2433], ["H", 0.8333, 0.5, 0.2433], ["H", 0.0, 0.8333, 0.2433], ["H", 1.0, 0.3333, 0.2433], ["O", 0.3945, 0.0484, 0.8625], ["O", 0.5681, 0.5651, 0.7996], ["Nd", 0.745, 0.2302, 0.6384], ["O", 0.3595, 0.261, 0.9052], ["Nd", 0.3946, 0.066, 0.8124], ["O", 0.9951, 0.3919, 0.7169], ["O", 0.8191, 0.1717, 0.9593], ["O", 0.7882, 0.4935, 0.7632], ["O", 0.806, 0.4561, 0.6588], ["O", 0.4219, 0.329, 0.8419], ["O", 0.3793, 0.204, 0.9626], ["Nd", 0.7912, 0.0234, 0.7452], ["O", 0.6919, 0.1361, 0.7219], ["O", 0.4094, 0.0472, 0.7651], ["Nd", 0.9142, 0.1894, 0.8084], ["Nd", 0.1718, 0.1117, 0.7582], ["O", 0.8046, 0.1175, 0.604], ["Nd", 0.7736, 0.7459, 0.9346], ["O", 0.0474, 0.0708, 0.6583], ["Nd", 0.8298, 0.458, 0.7071], ["O", 0.0418, 0.5101, 0.6058], ["O", 0.9561, 0.6902, 0.8136], ["Nd", 0.3861, 0.8128, 0.7574], ["O", 0.3218, 0.5911, 0.7351], ["O", 0.7385, 0.4535, 0.8586], ["O", 0.6822, 0.3157, 0.6027], ["Nd", 0.2497, 0.4858, 0.628], ["O", 0.0139, 0.1868, 0.7663], ["O", 0.2766, 0.4015, 0.6734], ["Nd", 0.9998, 0.167, 0.933], ["O", 0.1318, 0.2832, 0.6034], ["Nd", 0.5817, 0.7707, 0.8145], ["Nd", 0.9339, 0.6789, 0.8662], ["Nd", 0.312, 0.4136, 0.8132], ["O", 0.8674, 0.6261, 0.9113], ["O", 0.9377, 0.5669, 0.9694], ["Sc", 0.4226, 0.3287, 0.696], ["Nd", 0.0535, 0.2504, 0.6898], ["O", 0.9895, 0.8763, 0.769], ["Nd", 0.6471, 0.2096, 0.8629], ["O", 0.1185, 0.6302, 0.8601], ["Nd", 0.3818, 0.8252, 0.8682], ["O", 0.9766, 0.0492, 0.7162], ["O", 0.8558, 0.2188, 0.8538], ["Nd", 0.7183, 0.4941, 0.8121], ["O", 0.5606, 0.5912, 0.9154], ["O", 0.9898, 0.3679, 0.9129], ["O", 0.7403, 0.1295, 0.7782], ["Nd", 0.2236, 0.1472, 0.8632], ["O", 0.0109, 0.9935, 0.6038], ["O", 0.9742, 0.967, 0.9604], ["O", 0.4477, 0.2566, 0.6612], ["Nd", 0.6346, 0.2354, 0.76], ["Nd", 0.5428, 0.5244, 0.87], ["Nd", 0.0686, 0.3812, 0.8692], ["O", 0.9539, 0.2608, 0.6511], ["O", 0.1866, 0.0608, 0.8062], ["Nd", 0.8432, 0.9827, 0.8664], ["O", 0.8057, 0.9426, 0.9133], ["O", 0.6175, 0.9529, 0.8672], ["O", 0.0559, 0.1704, 0.8895], ["Nd", 0.4073, 0.4022, 0.9395], ["O", 0.1658, 0.8684, 0.6588], ["O", 0.6517, 0.5225, 0.9716], ["Nd", 0.3517, 0.8485, 0.6357], ["O", 0.5463, 0.038, 0.6543], ["Nd", 0.164, 0.6532, 0.8127], ["O", 0.1338, 0.6737, 0.7656], ["Nd", 0.4902, 0.0737, 0.6981], ["O", 0.9518, 0.6965, 0.7174], ["O", 0.5167, 0.5355, 0.707], ["O", 0.2721, 0.1193, 0.711], ["Nd", 0.8418, 0.4227, 0.9296], ["Nd", 0.2086, 0.0552, 0.6316], ["Sc", 0.9721, 0.1304, 0.6246], ["O", 0.8369, 0.9508, 0.8163], ["O", 0.4884, 0.0081, 0.9623], ["Nd", 0.3872, 0.6386, 0.6935], ["O", 0.0761, 0.4252, 0.8047], ["Nd", 0.6206, 0.9668, 0.9308], ["O", 0.4612, 0.4994, 0.6056], ["Sc", 0.9631, 0.6897, 0.7589], ["O", 0.7201, 0.7112, 0.8505], ["O", 0.4035, 0.8874, 0.9121], ["Sc", 0.9892, 0.896, 0.8117], ["Nd", 0.0637, 0.9241, 0.6962], ["O", 0.1228, 0.2523, 0.8385], ["O", 0.1912, 0.3401, 0.9602], ["O", 0.6386, 0.2101, 0.9122], ["Nd", 0.9866, 0.639, 0.6332], ["O", 0.633, 0.8098, 0.9626], ["O", 0.388, 0.855, 0.8179], ["Nd", 0.572, 0.4043, 0.6275], ["O", 0.3848, 0.5842, 0.8505], ["O", 0.4327, 0.8557, 0.7115], ["Nd", 0.1259, 0.4388, 0.7576], ["O", 0.3501, 0.6214, 0.7891], ["O", 0.3662, 0.7026, 0.6037], ["Nd", 0.5037, 0.5676, 0.7543], ["O", 0.8174, 0.6313, 0.6063], ["O", 0.3083, 0.353, 0.7654], ["O", 0.024, 0.9169, 0.8551], ["O", 0.6038, 0.8118, 0.7641], ["O", 0.5832, 0.3114, 0.7147], ["O", 0.1851, 0.8492, 0.6051], ["Nd", 0.4087, 0.09, 0.9242], ["O", 0.6159, 0.2549, 0.8105], ["O", 0.3849, 0.1953, 0.6032], ["O", 0.2529, 0.6483, 0.6571]]}, "definitions": "The barrier for holes is the channel's valence edge less the insulator's, and that for electrons is the insulator's conduction edge less the channel's. By our own rule, the glass's valence edge passes over one filled level for every 20 anions, which in oxides usually puts it 0.2 to 0.7 eV under the highest, and with nitrogen can put it further. Its conduction edge passes over up to as many empty levels that are spread over fewer than ten atoms.", "run_times": ["r²SCAN and HSE06 on the channel's crystal in our DFT code (4 atoms): 11 s on 16 vCPUs (Intel Xeon).", "melt, quench and vibrations of the glass with PET-MAD, 6 runs (95 atoms): 1,651 to 2,562 s each on 4 vCPUs (AMD EPYC).", "r²SCAN relaxation of the glass in our DFT code, 6 runs (95 atoms): 391 to 532 s each on 16 vCPUs (AMD EPYC, Intel Xeon).", "levels of the glass in our DFT code, once with HSE06 and twice with dielectric-dependent PBE0, 6 runs (95 atoms): 216 to 703 s each on 16 vCPUs (AMD EPYC, Intel Xeon).", "melt and quench of the insulator on the channel with PET-MAD, 10 runs (277 atoms): 896 to 1,455 s each on 16 vCPUs (AMD EPYC, Intel Xeon).", "r²SCAN relaxation of the stack in our DFT code, 10 runs (367 atoms): 586 to 1,243 s each on 16 vCPUs (AMD EPYC, Intel Xeon)."]}